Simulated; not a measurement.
{"formula": "Y4SnGeC", "space_group": "Cmcm", "property": "optical response and colour of a metal", "method": {"name": "r²SCAN", "program": "dft", "known_error": "In our tests on 21 metals, its reflectance near 633 nm missed the measured one by 4 percentage points in the median, but by 19 to 28 in copper, TiN and AuAl₂, and in an earlier test by 38 in VN."}, "notes": ["The spectrum is that of independent particles, without local fields or spin–orbit coupling. The free electrons' damping isn't calculated, but taken as 0.1 eV. The transitions between bands are smeared by 0.1 eV, and their lifetimes, which would smooth peaks and dips, are left out.", "A reflectance is a flat surface's at normal incidence, and the colour is that of its mirror reflection in daylight. They and ε are means over polarisations. The film is free-standing and has that mean ε, and the sunlight is AM1.5G. The sphere is far smaller than the wavelength, and a value for a range is a mean over photon energy. The dip is the lowest clear local minimum from 390 to 750 nm, and its place is only rough."], "caution": "Some of these results are doubtful; see the notes after them.", "values": {"unscreened_plasma_energy_of_free_electrons_eV": null, "polarisation_of_plasmon_and_onset": "none, as they are those of the mean ε", "lowest_plasmon_eV": null, "interband_onset_eV": null, "reflectance_percent": {"450 nm": 39, "550 nm": 48, "633 nm": 47, "650 nm": 47}, "permittivity_at_633_nm": {"ε1": 8.1, "ε2": 18}, "dip_in_reflectance": {"wavelength_nm": 410, "reflectance_percent": 36}, "interband_ε2": {"0.5 eV": 21, "0.75 eV": 22, "1 eV": 17, "1.25 eV": 15, "1.5 eV": 15, "2 eV": 18, "3 eV": 9.3, "5 eV": 7.4}, "colour_CIELAB": {"L*": 74, "a*": -2, "b*": 8, "C*": 8}, "sunlight_absorbed_by_an_opaque_piece_percent": 55, "daylight_through_a_10_nm_film_percent": 28, "width_of_hyperbolic_range_eV": 0.0, "absorption_of_a_small_sphere_in_water_um2_per_um3": {"400 to 700 nm": 16, "700 to 1350 nm": 4.8}, "mean_interband_ε2_from_800_to_2500_nm": 18}, "structure": {"cell": {"a": 6.699, "b": 15.576, "c": 6.706}, "sites": [["Y", "4c", 0, 0.0824, 0.25], ["Y", "4c", 0, 0.4104, 0.25], ["Y", "8d", 0.25, 0.25, 0], ["Sn", "4c", 0, 0.6084, 0.25], ["Ge", "4c", 0, 0.8861, 0.25], ["C", "4c", 0, 0.2488, 0.25]], "relaxed_in": "r²SCAN", "starting_structure": "a calculated one from the Alexandria database"}, "ground_state": {"method": "r²SCAN", "program": "dft", "energy_above_hull_meV_per_atom": 48, "magnetic_order": "none"}, "notes_on_the_results": {"notes": ["In this method it is a semimetal, whose few free carriers depend on how the Fermi level is smeared. Their plasma energy comes out about 1.3 eV (1.2 along a, 1.4 along b and 1.2 along c), which is too rough to count as a value, and the plasmon gets none either.", "Up to 8 eV, the mean ε₂ of the transitions between bands has local peaks of 25 at 0.6 eV, 18 at 2.0 eV and 13 at 3.9 eV. It is already over 1 at 0.3 eV, the lowest energy that is looked at, so no onset is given.", "The absorption of a small sphere of it in water has no strong, clear peak between 0.5 and 5 eV, but rises to 64 μm² per μm³ by 5 eV. The sphere's plasmon needs ε₁ near −3.5 and a small ε₂.", "From 3.95 eV to 4.91 eV, ε₁ is negative for one polarisation and positive for another, and that is the widest of several such stretches. But to count as hyperbolic it has to be larger in size than ε₂ in both, and no such range is 0.05 eV wide. Within that stretch it comes nearest at 4.36 eV, where ε is −2.5 + 7.8i along a, 2.2 + 6.9i along b and −2.3 + 7.6i along c."]}, "run_times": {"this_property": ["r²SCAN single point with independent-particle optics (14 atoms, 200 k-points, 100-point k-mesh for the optics, 215 bands, k·p interpolation between the k-points): 6.0 min on 4 vCPUs (Intel Xeon)."]}}